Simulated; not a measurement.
{"formula": "Ca2ScAlO", "space_group": "P4/mmm", "property": "optical response and colour of a metal", "method": {"name": "r²SCAN", "program": "dft", "known_error": "In our tests on 21 metals, its reflectance near 633 nm missed the measured one by 4 percentage points in the median, but by 19 to 28 in copper, TiN and AuAl₂, and in an earlier test by 38 in VN."}, "notes": ["The spectrum is that of independent particles, without local fields or spin–orbit coupling. The free electrons' damping isn't calculated, but taken as 0.1 eV. The transitions between bands are smeared by 0.1 eV, and their lifetimes, which would smooth peaks and dips, are left out.", "A reflectance is a flat surface's at normal incidence, and the colour is that of its mirror reflection in daylight. They and ε are means over polarisations. The film is free-standing and has that mean ε, and the sunlight is AM1.5G. The sphere is far smaller than the wavelength, and a value for a range is a mean over photon energy."], "caution": "Some of these results are doubtful; see the notes after them.", "values": {"unscreened_plasma_energy_of_free_electrons_eV": null, "polarisation_of_plasmon_and_onset": "none, as they are those of the mean ε", "lowest_plasmon_eV": null, "interband_onset_eV": null, "reflectance_percent": {"450 nm": 45, "550 nm": 51, "633 nm": 55, "650 nm": 55}, "permittivity_at_633_nm": {"ε1": -2.2, "ε2": 21}, "interband_ε2": {"0.5 eV": 23, "0.75 eV": 20, "1 eV": 17, "1.25 eV": 18, "1.5 eV": 19, "2 eV": 19, "3 eV": 6.6, "5 eV": 4.4}, "plasmonic_quality_−ε1/ε2_at_633_nm": 0.1, "colour_CIELAB": {"L*": 77, "a*": 1, "b*": 6, "C*": 7}, "sunlight_absorbed_by_an_opaque_piece_percent": 51, "daylight_through_a_10_nm_film_percent": 31, "width_of_hyperbolic_range_eV": 0.0, "absorption_of_a_small_sphere_in_water_um2_per_um3": {"400 to 700 nm": 23, "700 to 1350 nm": 4.6}, "mean_interband_ε2_from_800_to_2500_nm": 19}, "structure": {"cell": {"a": 4.727, "c": 4.522}, "sites": [["Ca", "2e", 0, 0.5, 0.5], ["Sc", "1a", 0, 0, 0], ["Al", "1c", 0.5, 0.5, 0], ["O", "1b", 0, 0, 0.5]], "relaxed_in": "r²SCAN", "starting_structure": "a calculated one from the Alexandria database"}, "ground_state": {"method": "r²SCAN", "program": "dft", "energy_above_hull_meV_per_atom": 81, "magnetic_order": "none"}, "notes_on_the_results": {"notes": ["In this method it is a semimetal, whose few free carriers depend on how the Fermi level is smeared. Their plasma energy comes out about 1.0 eV (1.1 across c and 0.9 along c), which is too rough to count as a value, and the plasmon gets none either.", "Up to 8 eV, the mean ε₂ of the transitions between bands has local peaks of 24 at 1.8 eV, 8.6 at 3.6 eV and 4.5 at 6.2 eV. It is already over 1 at 0.3 eV, the lowest energy that is looked at, so no onset is given.", "At 633 nm, by axis, ε is −2.6 + 26i across c and −1.3 + 11i along c. Depending on the polarisation, it reflects 60% across c and 46% along c, a contrast of 14 points.", "Between 0.5 and 5 eV, a small sphere of it in water absorbs with its most prominent peak at 3.15 eV, where its cross-section for each volume is 43 μm² per μm³ and ε is −2.0 + 6.3i for the polarisation that absorbs most. By 5 eV that cross-section has risen further, to 105. The sphere's plasmon needs ε₁ near −3.5 and a small ε₂.", "From 3.47 eV to 5.45 eV, ε₁ is negative for one polarisation and positive for another, and that is the widest of several such stretches. But to count as hyperbolic it has to be larger in size than ε₂ in both, and no such range is 0.05 eV wide. Within that stretch it comes nearest at 4.23 eV, where ε is −3.6 + 5.0i across c and 3.7 + 5.1i along c."]}, "run_times": {"this_property": ["r²SCAN single point with independent-particle optics (5 atoms, 588 k-points, 294-point k-mesh for the optics, 66 bands, k·p interpolation between the k-points): 22 s on 4 vCPUs (Intel Xeon)."]}}